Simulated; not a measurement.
{"formula": "NH4VO2(SO4)·3H2O", "space_group": "P2_1", "property": "Bader charges", "method": {"name": "r²SCAN+rVV10, with Bader's analysis of the density", "program": "our DFT code", "known_error": "In our tests on over 100 crystals, our DFT code's and VASP's mean charges of an element differed by 0.01 e in the median, and by about 0.3 e at most, in perchlorates, where our DFT code's match a calculation with all the electrons."}, "notes": ["Sites are numbered by element in the order of the structure's list, and are given only where an element's atoms differ by 0.05 e or more.", "A Bader charge is not an oxidation state: in a salt it's usually smaller, and in an alloy it also counts how the atoms share the space.", "Our own script averages the atoms' charges, and gives any maximum of the density on a bond between two like atoms of a non-metal or metalloid to those atoms.", "The remaining notes are on the crystal's structure and ground state.", "In our tests on thirteen oxides of pentavalent V, the gap in r²SCAN was from 13% narrower than the measured one to 30% wider, and more often wider."], "values": {"mean_charges_e": {"N": -1.16, "H": 0.58, "V": 2.3, "S": 4.08, "O": -1.23}, "charges_of_unlike_sites_e": {"H1": 0.65, "H2": 0.51, "H3": 0.5, "H4": 0.66, "H5": 0.64, "H6": 0.51, "H7": 0.64, "H8": 0.49, "H9": 0.62, "H10": 0.63, "O1": -0.81, "O2": -1.28, "O3": -0.95, "O4": -1.36, "O5": -1.25, "O6": -1.22, "O7": -1.36, "O8": -1.42, "O9": -1.41}, "mean_basin_volumes_Å3": {"N": 14.1, "H": 2.0, "V": 6.7, "S": 3.5, "O": 15.7}}, "structure": {"cell": {"a": 6.178, "b": 9.669, "c": 6.612, "beta": 108.3}, "sites": [["N", "2a", 0.1908, 0.0016, 0.1738], ["H", "2a", 0.0385, 0.1192, 0.6603], ["H", "2a", 0.0696, 0.0027, 0.2502], ["H", "2a", 0.1151, 0.0212, 0.0144], ["H", "2a", 0.1827, 0.6218, 0.2595], ["H", "2a", 0.275, 0.5682, 0.6922], ["H", "2a", 0.267, 0.9056, 0.1914], ["H", "2a", 0.3123, 0.435, 0.8247], ["H", "2a", 0.3086, 0.0774, 0.2343], ["H", "2a", 0.382, 0.6977, 0.0668], ["H", "2a", 0.4698, 0.2083, 0.6978], ["V", "2a", 0.1179, 0.35, 0.3844], ["S", "2a", 0.4213, 0.8591, 0.7274], ["O", "2a", 0.0389, 0.2911, 0.146], ["O", "2a", 0.0564, 0.5627, 0.2754], ["O", "2a", 0.1862, 0.2114, 0.5369], ["O", "2a", 0.1831, 0.8819, 0.5794], ["O", "2a", 0.2119, 0.4754, 0.6931], ["O", "2a", 0.3737, 0.7213, 0.2069], ["O", "2a", 0.4342, 0.4029, 0.407], ["O", "2a", 0.4539, 0.7116, 0.7806], ["O", "2a", 0.4668, 0.9459, 0.9149]], "relaxed_in": "r²SCAN+rVV10", "starting_structure": "a calculated one from the Materials Project"}, "ground_state": {"method": "r²SCAN+rVV10", "program": "our DFT code", "energy_above_hull_meV_per_atom": 8, "magnetic_order": "none"}, "run_times": {"this_property": ["Our DFT code, r²SCAN+rVV10 single point with Bader charges (44 atoms, 100 k-points): 40 s on 16 vCPUs (AMD EPYC)."]}}